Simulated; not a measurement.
{"formula": "Cs2RbYF6", "space_group": "Fm-3m", "property": "band gap under pressure", "method": {"name": "r²SCAN, from cells of slightly less and more volume with the shape and atoms relaxed, at 0 K", "program": "dft", "known_error": "In our tests of r²SCAN on nine mostly stiff crystals without moments, the gap's dE/d ln V was on average 1.0 eV from the measured one and its dE/dP 7 meV per GPa, though a soft crystal's error per GPa can be many times that."}, "notes": ["The remaining notes are on the crystal's structure and ground state.", "A real form can lie above another if it is made at high pressure or temperature. DFT can also misrank two forms, as r²SCAN puts rutile above anatase, and hcp Co above bcc.", "The gap of a halide in r²SCAN is typically 25 to 35% too narrow, by our tests."], "caution": "Some of these results are doubtful; see the notes after them.", "values": {"gap_slope_with_pressure_meV_per_GPa": null, "gap_slope_with_log_volume_eV": null, "least_direct_gap_slope_with_log_volume_eV": null, "hydrostatic_bulk_modulus_GPa": 32.3}, "structure": {"cell": {"a": 9.652}, "sites": [["Cs", "8c", 0.25, 0.25, 0.25], ["Rb", "4a", 0, 0, 0], ["Y", "4b", 0.5, 0.5, 0.5], ["F", "24e", 0.2758, 0, 0]], "relaxed_in": "r²SCAN", "starting_structure": "a measured one from the Crystallography Open Database"}, "ground_state": {"method": "r²SCAN", "program": "dft", "energy_above_hull_meV_per_atom": 11, "band_gap_eV": 7.22, "magnetic_order": "none"}, "notes_on_the_results": {"notes": ["With 2% less and more volume (steps of 0.02 in ln V), and the shape and atoms relaxed, the pressure changes by +0.68 and −0.61 GPa, which is a bulk modulus of 32.3 GPa.", "The r²SCAN gap changes by +69 meV when squeezed and by −80 meV when stretched. Those make no single slope. The squeezed side alone gives a dE/d ln V of −3.44 eV and the stretched side −4.00, and neither counts as a result.", "The least direct gap changes by +71 meV when squeezed and by −93 meV when stretched. Those make no single slope. The squeezed side alone gives a dE/d ln V of −3.53 eV and the stretched side −4.64, and neither counts as a result.", "The remaining notes are on the crystal's structure and ground state.", "The crystal lies 11 meV per atom above another structure of this formula, one from Alexandria in space group P-1."]}, "run_times": {"this_property": ["r²SCAN relaxation in a fixed cell, 3 runs (10 atoms, 6×6×6 k-mesh): from 7 s (1 step) to 13 s (3 steps) on 4 vCPUs (AMD EPYC), summing to 32 s.", "r²SCAN single point with band energies, 3 runs (10 atoms, 4×4×4 k-mesh): from 7 s (bands at 23 k-points) to 12 s (bands at 22 k-points) on 4 vCPUs (AMD EPYC), summing to 29 s.", "Together these used 4.1 vCPU-minutes."]}}